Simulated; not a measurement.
{"material": "amorphous Si₀.₈Ti₀.₂O₁.₇₁N₀.₁₉ on 4H-SiC", "family": "amorphous insulators on GaN and silicon carbide", "design": {"channel": "4H-SiC", "host": "Si", "guest": "Ti", "share": 0.2, "nitrogen": 0.1}, "what": "one periodic stack of amorphous Si₀.₈Ti₀.₂O₁.₇₁N₀.₁₉ and 4H-SiC(0001), with two interfaces", "formula": "Ti7C120H24N8O70Si148", "method": "Quenched from the melt with the learned potential PET-MAD, and partly relaxed in r²SCAN with the channel's inner planes held. The barriers use this stack's line-up, HSE06 edges for the channel, and dielectric-dependent PBE0 edges for the vibrating glass. The channel is two mirrored halves, whose backs are capped with hydrogen and face each other across a gap.", "check_against_measurements": {"summary": "Barriers for holes were compared with 18 photoemission values from three groups, mostly of simple oxides on GaN. A change of insulator within one group's values was 0.63 eV off, against 1.03 eV for predicting no change, but among the metal oxides alone it was hardly better than predicting no change. Barriers for electrons failed the same check (1.6 eV off, no better than no change), and oxynitrides, the interface's own dipole and the other properties are unchecked.", "properties": {"barrier for holes": {"bar": "missed, with an error in a change of 0.63 eV, where 0.5 was allowed and predicting no change gives 1.03", "least_change_taken_as_resolved": "0.65 eV"}}, "failed": {"barrier for electrons": "an error in a change of 1.63 eV, against a bar of 0.50 and 1.60 for predicting no change"}}, "known_limit": "Against 12 measured cases on GaN and SiC, ten of this method's conduction edges were within about 0.8 eV, as often high as low. MgO's was about 3 eV too low, and that of an oxide of Al and Ti 1.5 eV too high. So a change in the barrier for electrons between insulators was no better than predicting none.", "caveats": ["By our own rule, a cell is partly crystallised if its cations' strongest Bragg peak is over half a perfect crystal's. Glassy ones have 0.15 to 0.4 of it, and some lie between.", "The hybrid's gaps of these glasses can miss those of real films by about 2 eV either way. Silica's is 9.9 eV against a measured 8.9 (Afanas'ev and Stesmans, 2000), and MgO's barriers on GaN are 2.3 eV for holes and 0.1 for electrons, against a measured 1.2 and 2.8 (Supardan and colleagues, 2019)."], "against_photoemission": "This very pair wasn't compared. In the check's SiO₂ on 4H-SiC, the insulator's conduction edge over the channel's valence edge is 0.13 eV above one group's measured value, and the barrier for holes is 0.88 eV above one group's measured value. Nitrogen moves the valence edge, and this design may miss by another amount.", "quench_ps": 13.8, "partly_crystallised": false, "strongest_bragg_peak_of_the_cations": 0.214, "barriers_ev": {"electrons": 1.448, "holes": 2.287}, "r2scan_gap_at_one_k_point_ev": 2.461, "largest_force_left_ev_angstrom": 0.117, "structure_from_learned_potential": {"lattice_angstrom": [[9.228, 5.328, 0.0], [-9.228, 5.328, 0.0], [0.0, 0.0, 43.727]], "sites_fractional": [["Si", 0.9992, 0.5029, 0.6263], ["Si", 0.1698, 0.8441, 0.6279], ["Si", 0.9963, 0.0013, 0.6254], ["Si", 0.1644, 0.3298, 0.6304], ["Si", 0.3377, 0.6687, 0.6261], ["Si", 0.3421, 0.1672, 0.6264], ["Si", 0.5015, 0.5015, 0.629], ["Si", 0.6685, 0.8379, 0.626], ["Si", 0.4987, 0.9974, 0.625], ["Si", 0.6693, 0.3363, 0.6282], ["Si", 0.8358, 0.6722, 0.6272], ["Si", 0.8331, 0.1694, 0.625], ["C", 0.1692, 0.6725, 0.6142], ["C", 0.3351, 0.0006, 0.6109], ["C", 0.1698, 0.1671, 0.6142], ["C", 0.3314, 0.4969, 0.6144], ["C", 0.502, 0.8333, 0.6106], ["C", 0.5036, 0.3375, 0.6132], ["C", 0.6667, 0.6687, 0.6135], ["C", 0.8326, 0.0024, 0.6105], ["C", 0.6656, 0.1687, 0.6127], ["C", 0.8329, 0.5032, 0.6126], ["C", 0.0014, 0.8366, 0.6124], ["C", 0.0026, 0.3359, 0.613], ["Si", 0.1672, 0.6683, 0.5698], ["Si", 0.3332, 0.9997, 0.5686], ["Si", 0.1674, 0.1672, 0.5699], ["Si", 0.3326, 0.4987, 0.5701], ["Si", 0.5005, 0.8332, 0.5684], ["Si", 0.5009, 0.3344, 0.5697], ["Si", 0.6663, 0.6667, 0.5697], ["Si", 0.8327, 1.0, 0.5683], ["Si", 0.6663, 0.1672, 0.5692], ["Si", 0.8327, 0.5004, 0.5694], ["Si", 0.0003, 0.8338, 0.5692], ["Si", 0.0011, 0.3338, 0.5695], ["C", 0.1667, 0.5, 0.5549], ["C", 0.3333, 0.8333, 0.5549], ["C", 0.1667, 1.0, 0.5549], ["C", 0.3333, 0.3333, 0.5549], ["C", 0.5, 0.6667, 0.5549], ["C", 0.5, 0.1667, 0.5549], ["C", 0.6667, 0.5, 0.5549], ["C", 0.8333, 0.8333, 0.5549], ["C", 0.6667, 1.0, 0.5549], ["C", 0.8333, 0.3333, 0.5549], ["C", 0.0, 0.6667, 0.5549], ["C", 0.0, 0.1667, 0.5549], ["Si", 0.1667, 0.5, 0.5116], ["Si", 0.3333, 0.8333, 0.5116], ["Si", 0.1667, 1.0, 0.5116], ["Si", 0.3333, 0.3333, 0.5116], ["Si", 0.5, 0.6667, 0.5116], ["Si", 0.5, 0.1667, 0.5116], ["Si", 0.6667, 0.5, 0.5116], ["Si", 0.8333, 0.8333, 0.5116], ["Si", 0.6667, 1.0, 0.5116], ["Si", 0.8333, 0.3333, 0.5116], ["Si", 0.0, 0.6667, 0.5116], ["Si", 0.0, 0.1667, 0.5116], ["C", 0.1667, 0.6667, 0.4971], ["C", 0.3333, 0.0, 0.4971], ["C", 0.1667, 0.1667, 0.4971], ["C", 0.3333, 0.5, 0.4971], ["C", 0.5, 0.8333, 0.4971], ["C", 0.5, 0.3333, 0.4971], ["C", 0.6667, 0.6667, 0.4971], ["C", 0.8333, 0.0, 0.4971], ["C", 0.6667, 0.1667, 0.4971], ["C", 0.8333, 0.5, 0.4971], ["C", 0.0, 0.8333, 0.4971], ["C", 0.0, 0.3333, 0.4971], ["Si", 0.1667, 0.6667, 0.454], ["Si", 0.3333, 0.0, 0.454], ["Si", 0.1667, 0.1667, 0.454], ["Si", 0.3333, 0.5, 0.454], ["Si", 0.5, 0.8333, 0.454], ["Si", 0.5, 0.3333, 0.454], ["Si", 0.6667, 0.6667, 0.454], ["Si", 0.8333, 0.0, 0.454], ["Si", 0.6667, 0.1667, 0.454], ["Si", 0.8333, 0.5, 0.454], ["Si", 0.0, 0.8333, 0.454], ["Si", 0.0, 0.3333, 0.454], ["C", 1.0, 0.5, 0.4397], ["C", 0.1667, 0.8333, 0.4397], ["C", 0.0, 0.0, 0.4397], ["C", 0.1667, 0.3333, 0.4397], ["C", 0.3333, 0.6667, 0.4397], ["C", 0.3333, 0.1667, 0.4397], ["C", 0.5, 0.5, 0.4397], ["C", 0.6667, 0.8333, 0.4397], ["C", 0.5, 1.0, 0.4397], ["C", 0.6667, 0.3333, 0.4397], ["C", 0.8333, 0.6667, 0.4397], ["C", 0.8333, 0.1667, 0.4397], ["Si", 1.0, 0.5, 0.3964], ["Si", 0.1667, 0.8333, 0.3964], ["Si", 0.0, 0.0, 0.3964], ["Si", 0.1667, 0.3333, 0.3964], ["Si", 0.3333, 0.6667, 0.3964], ["Si", 0.3333, 0.1667, 0.3964], ["Si", 0.5, 0.5, 0.3964], ["Si", 0.6667, 0.8333, 0.3964], ["Si", 0.5, 1.0, 0.3964], ["Si", 0.6667, 0.3333, 0.3964], ["Si", 0.8333, 0.6667, 0.3964], ["Si", 0.8333, 0.1667, 0.3964], ["C", 0.1667, 0.6667, 0.382], ["C", 0.3333, 0.0, 0.382], ["C", 0.1667, 0.1667, 0.382], ["C", 0.3333, 0.5, 0.382], ["C", 0.5, 0.8333, 0.382], ["C", 0.5, 0.3333, 0.382], ["C", 0.6667, 0.6667, 0.382], ["C", 0.8333, 0.0, 0.382], ["C", 0.6667, 0.1667, 0.382], ["C", 0.8333, 0.5, 0.382], ["C", 0.0, 0.8333, 0.382], ["C", 0.0, 0.3333, 0.382], ["H", 0.1667, 0.6667, 0.3575], ["H", 0.3333, 0.0, 0.3575], ["H", 0.1667, 0.1667, 0.3575], ["H", 0.3333, 0.5, 0.3575], ["H", 0.5, 0.8333, 0.3575], ["H", 0.5, 0.3333, 0.3575], ["H", 0.6667, 0.6667, 0.3575], ["H", 0.8333, 0.0, 0.3575], ["H", 0.6667, 0.1667, 0.3575], ["H", 0.8333, 0.5, 0.3575], ["H", 0.0, 0.8333, 0.3575], ["H", 0.0, 0.3333, 0.3575], ["Si", 0.9837, 0.4882, 0.9986], ["Si", 0.1637, 0.8401, 0.9987], ["Si", 0.9929, 0.0004, 0.9983], ["Si", 0.1692, 0.3467, 0.9978], ["Si", 0.3319, 0.6712, 0.0008], ["Si", 0.3316, 0.1701, 0.9994], ["Si", 0.4977, 0.5013, 0.0012], ["Si", 0.6647, 0.8287, 0.0026], ["Si", 0.5023, 0.0015, 0.0006], ["Si", 0.6574, 0.3382, 0.9998], ["Si", 0.8364, 0.6691, 0.9981], ["Si", 0.8352, 0.1658, 0.0038], ["C", 0.1577, 0.665, 0.0114], ["C", 0.3338, 0.0027, 0.0134], ["C", 0.1629, 0.1712, 0.0112], ["C", 0.333, 0.5049, 0.0146], ["C", 0.4987, 0.8343, 0.0151], ["C", 0.4935, 0.3333, 0.0159], ["C", 0.6667, 0.6635, 0.0148], ["C", 0.8302, 0.9975, 0.016], ["C", 0.6668, 0.172, 0.0137], ["C", 0.8276, 0.4993, 0.014], ["C", 0.999, 0.8378, 0.0141], ["C", 0.0018, 0.336, 0.0151], ["Si", 0.164, 0.6661, 0.0565], ["Si", 0.3332, 0.0006, 0.0572], ["Si", 0.1658, 0.1677, 0.0564], ["Si", 0.3331, 0.5004, 0.0577], ["Si", 0.4996, 0.8333, 0.0581], ["Si", 0.499, 0.3333, 0.0582], ["Si", 0.667, 0.6656, 0.0577], ["Si", 0.8334, 0.9991, 0.0584], ["Si", 0.6664, 0.1681, 0.0575], ["Si", 0.8324, 0.5, 0.0572], ["Si", 0.9998, 0.8342, 0.0571], ["Si", 0.0013, 0.3345, 0.0579], ["C", 0.1667, 0.5, 0.0719], ["C", 0.3333, 0.8333, 0.0719], ["C", 0.1667, 1.0, 0.0719], ["C", 0.3333, 0.3333, 0.0719], ["C", 0.5, 0.6667, 0.0719], ["C", 0.5, 0.1667, 0.0719], ["C", 0.6667, 0.5, 0.0719], ["C", 0.8333, 0.8333, 0.0719], ["C", 0.6667, 1.0, 0.0719], ["C", 0.8333, 0.3333, 0.0719], ["C", 0.0, 0.6667, 0.0719], ["C", 0.0, 0.1667, 0.0719], ["Si", 0.1667, 0.5, 0.1152], ["Si", 0.3333, 0.8333, 0.1152], ["Si", 0.1667, 1.0, 0.1152], ["Si", 0.3333, 0.3333, 0.1152], ["Si", 0.5, 0.6667, 0.1152], ["Si", 0.5, 0.1667, 0.1152], ["Si", 0.6667, 0.5, 0.1152], ["Si", 0.8333, 0.8333, 0.1152], ["Si", 0.6667, 1.0, 0.1152], ["Si", 0.8333, 0.3333, 0.1152], ["Si", 0.0, 0.6667, 0.1152], ["Si", 0.0, 0.1667, 0.1152], ["C", 0.1667, 0.6667, 0.1296], ["C", 0.3333, 0.0, 0.1296], ["C", 0.1667, 0.1667, 0.1296], ["C", 0.3333, 0.5, 0.1296], ["C", 0.5, 0.8333, 0.1296], ["C", 0.5, 0.3333, 0.1296], ["C", 0.6667, 0.6667, 0.1296], ["C", 0.8333, 0.0, 0.1296], ["C", 0.6667, 0.1667, 0.1296], ["C", 0.8333, 0.5, 0.1296], ["C", 0.0, 0.8333, 0.1296], ["C", 0.0, 0.3333, 0.1296], ["Si", 0.1667, 0.6667, 0.1728], ["Si", 0.3333, 0.0, 0.1728], ["Si", 0.1667, 0.1667, 0.1728], ["Si", 0.3333, 0.5, 0.1728], ["Si", 0.5, 0.8333, 0.1728], ["Si", 0.5, 0.3333, 0.1728], ["Si", 0.6667, 0.6667, 0.1728], ["Si", 0.8333, 0.0, 0.1728], ["Si", 0.6667, 0.1667, 0.1728], ["Si", 0.8333, 0.5, 0.1728], ["Si", 0.0, 0.8333, 0.1728], ["Si", 0.0, 0.3333, 0.1728], ["C", 1.0, 0.5, 0.187], ["C", 0.1667, 0.8333, 0.187], ["C", 0.0, 0.0, 0.187], ["C", 0.1667, 0.3333, 0.187], ["C", 0.3333, 0.6667, 0.187], ["C", 0.3333, 0.1667, 0.187], ["C", 0.5, 0.5, 0.187], ["C", 0.6667, 0.8333, 0.187], ["C", 0.5, 1.0, 0.187], ["C", 0.6667, 0.3333, 0.187], ["C", 0.8333, 0.6667, 0.187], ["C", 0.8333, 0.1667, 0.187], ["Si", 1.0, 0.5, 0.2303], ["Si", 0.1667, 0.8333, 0.2303], ["Si", 0.0, 0.0, 0.2303], ["Si", 0.1667, 0.3333, 0.2303], ["Si", 0.3333, 0.6667, 0.2303], ["Si", 0.3333, 0.1667, 0.2303], ["Si", 0.5, 0.5, 0.2303], ["Si", 0.6667, 0.8333, 0.2303], ["Si", 0.5, 1.0, 0.2303], ["Si", 0.6667, 0.3333, 0.2303], ["Si", 0.8333, 0.6667, 0.2303], ["Si", 0.8333, 0.1667, 0.2303], ["C", 0.1667, 0.6667, 0.2447], ["C", 0.3333, 0.0, 0.2447], ["C", 0.1667, 0.1667, 0.2447], ["C", 0.3333, 0.5, 0.2447], ["C", 0.5, 0.8333, 0.2447], ["C", 0.5, 0.3333, 0.2447], ["C", 0.6667, 0.6667, 0.2447], ["C", 0.8333, 0.0, 0.2447], ["C", 0.6667, 0.1667, 0.2447], ["C", 0.8333, 0.5, 0.2447], ["C", 0.0, 0.8333, 0.2447], ["C", 0.0, 0.3333, 0.2447], ["H", 0.1667, 0.6667, 0.2692], ["H", 0.3333, 0.0, 0.2692], ["H", 0.1667, 0.1667, 0.2692], ["H", 0.3333, 0.5, 0.2692], ["H", 0.5, 0.8333, 0.2692], ["H", 0.5, 0.3333, 0.2692], ["H", 0.6667, 0.6667, 0.2692], ["H", 0.8333, 0.0, 0.2692], ["H", 0.6667, 0.1667, 0.2692], ["H", 0.8333, 0.5, 0.2692], ["H", 0.0, 0.8333, 0.2692], ["H", 0.0, 0.3333, 0.2692], ["O", 0.6287, 0.1165, 0.71], ["Ti", 0.1904, 0.1067, 0.7952], ["O", 0.8334, 0.1574, 0.6625], ["Si", 0.5309, 0.5062, 0.7034], ["O", 0.5243, 0.3574, 0.7143], ["Si", 0.9974, 0.5232, 0.699], ["O", 0.9505, 0.2802, 0.8501], ["O", 0.5203, 0.6254, 0.796], ["O", 0.9371, 0.4303, 0.9623], ["O", 0.7002, 0.1257, 0.8709], ["O", 0.3328, 0.9869, 0.7168], ["O", 0.8616, 0.3853, 0.7154], ["Ti", 0.4901, 0.984, 0.7337], ["O", 0.3818, 0.273, 0.7835], ["O", 0.3711, 0.1534, 0.6627], ["O", 0.4788, 0.0063, 0.9059], ["Si", 0.7961, 0.9115, 0.941], ["Si", 0.5011, 0.8357, 0.6776], ["O", 0.7122, 0.5275, 0.9048], ["O", 0.9365, 0.8627, 0.7175], ["O", 0.3358, 0.6754, 0.9635], ["O", 0.2019, 0.1431, 0.8381], ["N", 0.969, 0.9897, 0.9584], ["O", 0.8259, 0.2172, 0.7935], ["O", 0.7142, 0.8365, 0.8256], ["O", 0.4808, 0.8292, 0.7141], ["O", 0.9497, 0.9363, 0.8593], ["O", 0.9452, 0.2518, 0.9113], ["Si", 0.858, 0.2615, 0.8808], ["O", 0.3258, 0.5723, 0.8529], ["O", 0.4194, 0.554, 0.7188], ["N", 0.1042, 0.4679, 0.8085], ["O", 0.8929, 0.0709, 0.7123], ["O", 0.0708, 0.0951, 0.7541], ["O", 0.4584, 0.3474, 0.9102], ["Si", 0.2858, 0.9038, 0.8257], ["O", 0.3708, 0.5778, 0.9127], ["O", 0.1809, 0.3928, 0.96], ["O", 0.1756, 0.8805, 0.6651], ["Ti", 0.6226, 0.8319, 0.786], ["O", 0.9729, 0.6537, 0.7099], ["Si", 0.9163, 0.9677, 0.7414], ["Ti", 0.6666, 0.3011, 0.707], ["O", 0.6722, 0.8167, 0.9658], ["O", 0.7059, 0.9769, 0.9232], ["O", 0.9856, 0.5014, 0.6626], ["O", 0.5143, 0.9953, 0.9637], ["Ti", 0.1098, 0.214, 0.7067], ["O", 0.8495, 0.4366, 0.8237], ["Si", 0.846, 0.5601, 0.8028], ["Ti", 0.6187, 0.6004, 0.8256], ["Si", 0.6535, 0.152, 0.7852], ["O", 0.9997, 0.9572, 0.8018], ["O", 0.9866, 0.6984, 0.9072], ["Ti", 0.0601, 0.9062, 0.9343], ["O", 0.8564, 0.1591, 0.9671], ["O", 0.5666, 0.6158, 0.8746], ["O", 0.6158, 0.2468, 0.7576], ["Si", 0.8282, 0.6601, 0.924], ["O", 0.1484, 0.0233, 0.9004], ["N", 0.7666, 0.8797, 0.7621], ["N", 0.8617, 0.6749, 0.9605], ["O", 0.5785, 0.2104, 0.81], ["Si", 0.4392, 0.6551, 0.8804], ["N", 0.2483, 0.7374, 0.813], ["O", 0.5144, 0.8258, 0.8756], ["N", 0.67, 0.8637, 0.6667], ["O", 0.4415, 0.9806, 0.8434], ["O", 0.5067, 0.5029, 0.6663], ["Si", 0.5677, 0.4623, 0.8842], ["O", 0.6722, 0.4804, 0.7894], ["Si", 0.125, 0.01, 0.8632], ["O", 0.8455, 0.6924, 0.664], ["O", 0.6769, 0.336, 0.6654], ["Si", 0.2605, 0.5297, 0.7289], ["Si", 0.2691, 0.0251, 0.687], ["O", 0.5636, 0.4194, 0.849], ["Si", 0.2519, 0.5449, 0.9394], ["N", 0.5622, 0.9778, 0.7745], ["Si", 0.5446, 0.3065, 0.7853], ["Si", 0.6003, 0.0441, 0.932], ["Si", 0.2007, 0.5926, 0.837], ["Si", 0.9309, 0.3434, 0.8178], ["O", 0.8773, 0.4218, 0.8893], ["O", 0.1602, 0.5582, 0.7054], ["O", 0.6961, 0.6252, 0.713], ["Si", 0.8806, 0.8606, 0.8268], ["O", 0.151, 0.3106, 0.6682], ["O", 0.1914, 0.1091, 0.7016], ["O", 0.8302, 0.8153, 0.9156], ["O", 0.9867, 0.6133, 0.7791], ["O", 0.9637, 0.0006, 0.6623], ["O", 0.1726, 0.8935, 0.8518], ["Si", 0.8613, 0.7082, 0.7009], ["Si", 0.4816, 0.3428, 0.9473], ["O", 0.4845, 0.484, 0.9634], ["O", 0.7093, 0.2184, 0.9307], ["Si", 0.535, 0.9876, 0.8725], ["O", 0.1283, 0.5614, 0.9215], ["N", 0.8305, 0.6827, 0.824], ["Si", 0.8756, 0.2807, 0.9424], ["O", 0.3464, 0.194, 0.9616], ["O", 0.6257, 0.3492, 0.963], ["O", 0.1138, 0.6159, 0.8645], ["O", 0.1721, 0.8771, 0.9616], ["O", 0.372, 0.6867, 0.6629], ["Si", 0.0259, 0.574, 0.8959], ["O", 0.2719, 0.9916, 0.7966], ["Si", 0.8299, 0.0153, 0.677], ["O", 0.4836, 0.9671, 0.662], ["O", 0.2514, 0.6234, 0.758], ["O", 0.1723, 0.3562, 0.7346], ["Si", 0.1429, 0.6154, 0.7849]]}, "structure_after_r2scan": {"lattice_angstrom": [[9.228, 5.328, 0.0], [-9.228, 5.328, 0.0], [0.0, 0.0, 43.727]], "sites_fractional": [["Si", 0.9998, 0.5014, 0.6262], ["Si", 0.1699, 0.8426, 0.6279], ["Si", 0.9971, 0.0007, 0.6253], ["Si", 0.1671, 0.3308, 0.6282], ["Si", 0.338, 0.667, 0.6258], ["Si", 0.3419, 0.1658, 0.6263], ["Si", 0.5023, 0.4992, 0.6288], ["Si", 0.6684, 0.8363, 0.6258], ["Si", 0.4981, 0.9952, 0.625], ["Si", 0.6697, 0.3334, 0.628], ["Si", 0.8367, 0.6705, 0.6271], ["Si", 0.8346, 0.1682, 0.6254], ["C", 0.1693, 0.671, 0.6142], ["C", 0.3352, 0.9995, 0.611], ["C", 0.1702, 0.1658, 0.6136], ["C", 0.3339, 0.4972, 0.6136], ["C", 0.5021, 0.8322, 0.6104], ["C", 0.5039, 0.3355, 0.6132], ["C", 0.6674, 0.6673, 0.6136], ["C", 0.8332, 0.0014, 0.6106], ["C", 0.6664, 0.166, 0.6128], ["C", 0.8336, 0.5018, 0.6126], ["C", 0.0016, 0.8357, 0.6124], ["C", 0.0026, 0.3349, 0.6127], ["Si", 0.1672, 0.6681, 0.5698], ["Si", 0.3332, 0.9994, 0.5686], ["Si", 0.1675, 0.1665, 0.5696], ["Si", 0.3334, 0.4989, 0.5698], ["Si", 0.5006, 0.8331, 0.5683], ["Si", 0.501, 0.334, 0.5697], ["Si", 0.6664, 0.6664, 0.5697], ["Si", 0.8327, 0.9998, 0.5684], ["Si", 0.6664, 0.1666, 0.5693], ["Si", 0.8327, 0.5002, 0.5695], ["Si", 0.0005, 0.8337, 0.5692], ["Si", 0.0007, 0.3335, 0.5693], ["C", 0.1667, 0.5, 0.5549], ["C", 0.3333, 0.8333, 0.5549], ["C", 0.1667, 1.0, 0.5549], ["C", 0.3333, 0.3333, 0.5549], ["C", 0.5, 0.6667, 0.5549], ["C", 0.5, 0.1667, 0.5549], ["C", 0.6667, 0.5, 0.5549], ["C", 0.8333, 0.8333, 0.5549], ["C", 0.6667, 1.0, 0.5549], ["C", 0.8333, 0.3333, 0.5549], ["C", 0.0, 0.6667, 0.5549], ["C", 0.0, 0.1667, 0.5549], ["Si", 0.1667, 0.5, 0.5116], ["Si", 0.3333, 0.8333, 0.5116], ["Si", 0.1667, 1.0, 0.5116], ["Si", 0.3333, 0.3333, 0.5116], ["Si", 0.5, 0.6667, 0.5116], ["Si", 0.5, 0.1667, 0.5116], ["Si", 0.6667, 0.5, 0.5116], ["Si", 0.8333, 0.8333, 0.5116], ["Si", 0.6667, 1.0, 0.5116], ["Si", 0.8333, 0.3333, 0.5116], ["Si", 0.0, 0.6667, 0.5116], ["Si", 0.0, 0.1667, 0.5116], ["C", 0.1667, 0.6667, 0.4971], ["C", 0.3333, 0.0, 0.4971], ["C", 0.1667, 0.1667, 0.4971], ["C", 0.3333, 0.5, 0.4971], ["C", 0.5, 0.8333, 0.4971], ["C", 0.5, 0.3333, 0.4971], ["C", 0.6667, 0.6667, 0.4971], ["C", 0.8333, 0.0, 0.4971], ["C", 0.6667, 0.1667, 0.4971], ["C", 0.8333, 0.5, 0.4971], ["C", 0.0, 0.8333, 0.4971], ["C", 0.0, 0.3333, 0.4971], ["Si", 0.1667, 0.6667, 0.454], ["Si", 0.3333, 0.0, 0.454], ["Si", 0.1667, 0.1667, 0.454], ["Si", 0.3333, 0.5, 0.454], ["Si", 0.5, 0.8333, 0.454], ["Si", 0.5, 0.3333, 0.454], ["Si", 0.6667, 0.6667, 0.454], ["Si", 0.8333, 0.0, 0.454], ["Si", 0.6667, 0.1667, 0.454], ["Si", 0.8333, 0.5, 0.454], ["Si", 0.0, 0.8333, 0.454], ["Si", 0.0, 0.3333, 0.454], ["C", 1.0, 0.5, 0.4397], ["C", 0.1667, 0.8333, 0.4397], ["C", 0.0, 0.0, 0.4397], ["C", 0.1667, 0.3333, 0.4397], ["C", 0.3333, 0.6667, 0.4397], ["C", 0.3333, 0.1667, 0.4397], ["C", 0.5, 0.5, 0.4397], ["C", 0.6667, 0.8333, 0.4397], ["C", 0.5, 1.0, 0.4397], ["C", 0.6667, 0.3333, 0.4397], ["C", 0.8333, 0.6667, 0.4397], ["C", 0.8333, 0.1667, 0.4397], ["Si", 1.0, 0.5, 0.3964], ["Si", 0.1667, 0.8333, 0.3964], ["Si", 0.0, 0.0, 0.3964], ["Si", 0.1667, 0.3333, 0.3964], ["Si", 0.3333, 0.6667, 0.3964], ["Si", 0.3333, 0.1667, 0.3964], ["Si", 0.5, 0.5, 0.3964], ["Si", 0.6667, 0.8333, 0.3964], ["Si", 0.5, 1.0, 0.3964], ["Si", 0.6667, 0.3333, 0.3964], ["Si", 0.8333, 0.6667, 0.3964], ["Si", 0.8333, 0.1667, 0.3964], ["C", 0.1667, 0.6667, 0.382], ["C", 0.3333, 0.0, 0.382], ["C", 0.1667, 0.1667, 0.382], ["C", 0.3333, 0.5, 0.382], ["C", 0.5, 0.8333, 0.382], ["C", 0.5, 0.3333, 0.382], ["C", 0.6667, 0.6667, 0.382], ["C", 0.8333, 0.0, 0.382], ["C", 0.6667, 0.1667, 0.382], ["C", 0.8333, 0.5, 0.382], ["C", 0.0, 0.8333, 0.382], ["C", 0.0, 0.3333, 0.382], ["H", 0.1667, 0.6667, 0.3575], ["H", 0.3333, 0.0, 0.3575], ["H", 0.1667, 0.1667, 0.3575], ["H", 0.3333, 0.5, 0.3575], ["H", 0.5, 0.8333, 0.3575], ["H", 0.5, 0.3333, 0.3575], ["H", 0.6667, 0.6667, 0.3575], ["H", 0.8333, 0.0, 0.3575], ["H", 0.6667, 0.1667, 0.3575], ["H", 0.8333, 0.5, 0.3575], ["H", 0.0, 0.8333, 0.3575], ["H", 0.0, 0.3333, 0.3575], ["Si", 0.9829, 0.4848, 0.9983], ["Si", 0.1638, 0.8366, 0.9988], ["Si", 0.9921, 0.9974, 0.9982], ["Si", 0.1683, 0.3426, 0.9981], ["Si", 0.3312, 0.6677, 0.0004], ["Si", 0.3311, 0.1671, 1.0], ["Si", 0.4974, 0.4985, 0.0011], ["Si", 0.6639, 0.8261, 0.0024], ["Si", 0.5019, 0.9987, 0.0004], ["Si", 0.6574, 0.3347, 0.0002], ["Si", 0.837, 0.6663, 0.998], ["Si", 0.8339, 0.1628, 0.0037], ["C", 0.1576, 0.6622, 0.0112], ["C", 0.3337, 0.0001, 0.0135], ["C", 0.1623, 0.1682, 0.0114], ["C", 0.3328, 0.5024, 0.0146], ["C", 0.4978, 0.8315, 0.0148], ["C", 0.4935, 0.3312, 0.0161], ["C", 0.6665, 0.6614, 0.0147], ["C", 0.8292, 0.9948, 0.0159], ["C", 0.666, 0.1689, 0.0139], ["C", 0.8276, 0.4969, 0.014], ["C", 0.9992, 0.8354, 0.0141], ["C", 0.0008, 0.3329, 0.0151], ["Si", 0.1638, 0.6653, 0.0564], ["Si", 0.3334, 0.0001, 0.0572], ["Si", 0.1655, 0.1671, 0.0565], ["Si", 0.3331, 0.5, 0.0576], ["Si", 0.4995, 0.8327, 0.0578], ["Si", 0.499, 0.333, 0.0582], ["Si", 0.667, 0.665, 0.0576], ["Si", 0.8332, 0.9985, 0.0583], ["Si", 0.6662, 0.1675, 0.0575], ["Si", 0.8323, 0.4996, 0.0572], ["Si", 0.9996, 0.8337, 0.057], ["Si", 0.0012, 0.3341, 0.0578], ["C", 0.1667, 0.5, 0.0719], ["C", 0.3333, 0.8333, 0.0719], ["C", 0.1667, 1.0, 0.0719], ["C", 0.3333, 0.3333, 0.0719], ["C", 0.5, 0.6667, 0.0719], ["C", 0.5, 0.1667, 0.0719], ["C", 0.6667, 0.5, 0.0719], ["C", 0.8333, 0.8333, 0.0719], ["C", 0.6667, 1.0, 0.0719], ["C", 0.8333, 0.3333, 0.0719], ["C", 0.0, 0.6667, 0.0719], ["C", 0.0, 0.1667, 0.0719], ["Si", 0.1667, 0.5, 0.1152], ["Si", 0.3333, 0.8333, 0.1152], ["Si", 0.1667, 1.0, 0.1152], ["Si", 0.3333, 0.3333, 0.1152], ["Si", 0.5, 0.6667, 0.1152], ["Si", 0.5, 0.1667, 0.1152], ["Si", 0.6667, 0.5, 0.1152], ["Si", 0.8333, 0.8333, 0.1152], ["Si", 0.6667, 1.0, 0.1152], ["Si", 0.8333, 0.3333, 0.1152], ["Si", 0.0, 0.6667, 0.1152], ["Si", 0.0, 0.1667, 0.1152], ["C", 0.1667, 0.6667, 0.1296], ["C", 0.3333, 0.0, 0.1296], ["C", 0.1667, 0.1667, 0.1296], ["C", 0.3333, 0.5, 0.1296], ["C", 0.5, 0.8333, 0.1296], ["C", 0.5, 0.3333, 0.1296], ["C", 0.6667, 0.6667, 0.1296], ["C", 0.8333, 0.0, 0.1296], ["C", 0.6667, 0.1667, 0.1296], ["C", 0.8333, 0.5, 0.1296], ["C", 0.0, 0.8333, 0.1296], ["C", 0.0, 0.3333, 0.1296], ["Si", 0.1667, 0.6667, 0.1728], ["Si", 0.3333, 0.0, 0.1728], ["Si", 0.1667, 0.1667, 0.1728], ["Si", 0.3333, 0.5, 0.1728], ["Si", 0.5, 0.8333, 0.1728], ["Si", 0.5, 0.3333, 0.1728], ["Si", 0.6667, 0.6667, 0.1728], ["Si", 0.8333, 0.0, 0.1728], ["Si", 0.6667, 0.1667, 0.1728], ["Si", 0.8333, 0.5, 0.1728], ["Si", 0.0, 0.8333, 0.1728], ["Si", 0.0, 0.3333, 0.1728], ["C", 1.0, 0.5, 0.187], ["C", 0.1667, 0.8333, 0.187], ["C", 0.0, 0.0, 0.187], ["C", 0.1667, 0.3333, 0.187], ["C", 0.3333, 0.6667, 0.187], ["C", 0.3333, 0.1667, 0.187], ["C", 0.5, 0.5, 0.187], ["C", 0.6667, 0.8333, 0.187], ["C", 0.5, 1.0, 0.187], ["C", 0.6667, 0.3333, 0.187], ["C", 0.8333, 0.6667, 0.187], ["C", 0.8333, 0.1667, 0.187], ["Si", 1.0, 0.5, 0.2303], ["Si", 0.1667, 0.8333, 0.2303], ["Si", 0.0, 0.0, 0.2303], ["Si", 0.1667, 0.3333, 0.2303], ["Si", 0.3333, 0.6667, 0.2303], ["Si", 0.3333, 0.1667, 0.2303], ["Si", 0.5, 0.5, 0.2303], ["Si", 0.6667, 0.8333, 0.2303], ["Si", 0.5, 1.0, 0.2303], ["Si", 0.6667, 0.3333, 0.2303], ["Si", 0.8333, 0.6667, 0.2303], ["Si", 0.8333, 0.1667, 0.2303], ["C", 0.1667, 0.6667, 0.2447], ["C", 0.3333, 0.0, 0.2447], ["C", 0.1667, 0.1667, 0.2447], ["C", 0.3333, 0.5, 0.2447], ["C", 0.5, 0.8333, 0.2447], ["C", 0.5, 0.3333, 0.2447], ["C", 0.6667, 0.6667, 0.2447], ["C", 0.8333, 0.0, 0.2447], ["C", 0.6667, 0.1667, 0.2447], ["C", 0.8333, 0.5, 0.2447], ["C", 0.0, 0.8333, 0.2447], ["C", 0.0, 0.3333, 0.2447], ["H", 0.1667, 0.6667, 0.2692], ["H", 0.3333, 0.0, 0.2692], ["H", 0.1667, 0.1667, 0.2692], ["H", 0.3333, 0.5, 0.2692], ["H", 0.5, 0.8333, 0.2692], ["H", 0.5, 0.3333, 0.2692], ["H", 0.6667, 0.6667, 0.2692], ["H", 0.8333, 0.0, 0.2692], ["H", 0.6667, 0.1667, 0.2692], ["H", 0.8333, 0.5, 0.2692], ["H", 0.0, 0.8333, 0.2692], ["H", 0.0, 0.3333, 0.2692], ["O", 0.6335, 0.1022, 0.7093], ["Ti", 0.1883, 0.0816, 0.7948], ["O", 0.8397, 0.1564, 0.6631], ["Si", 0.5322, 0.4968, 0.7031], ["O", 0.5342, 0.3523, 0.7143], ["Si", 0.9965, 0.5135, 0.699], ["O", 0.9516, 0.26, 0.8508], ["O", 0.523, 0.6047, 0.7958], ["O", 0.9329, 0.4234, 0.9621], ["O", 0.7007, 0.1116, 0.8705], ["O", 0.3406, 0.99, 0.7164], ["O", 0.8632, 0.3717, 0.7149], ["Ti", 0.4928, 0.9764, 0.7341], ["O", 0.3806, 0.2513, 0.7835], ["O", 0.3691, 0.1524, 0.6627], ["O", 0.4779, 0.989, 0.905], ["Si", 0.7957, 0.9036, 0.9408], ["Si", 0.4986, 0.8311, 0.6776], ["O", 0.7115, 0.5153, 0.9055], ["O", 0.9437, 0.856, 0.7172], ["O", 0.3343, 0.6685, 0.963], ["O", 0.196, 0.1209, 0.8375], ["N", 0.9673, 0.9819, 0.9581], ["O", 0.8253, 0.1942, 0.7938], ["O", 0.719, 0.8181, 0.8244], ["O", 0.4746, 0.8189, 0.714], ["O", 0.9491, 0.9067, 0.8593], ["O", 0.9441, 0.2432, 0.912], ["Si", 0.8579, 0.248, 0.881], ["O", 0.327, 0.5577, 0.8529], ["O", 0.4141, 0.5349, 0.7188], ["N", 0.103, 0.4467, 0.809], ["O", 0.8952, 0.0615, 0.7128], ["O", 0.0738, 0.077, 0.7575], ["O", 0.4579, 0.3327, 0.911], ["Si", 0.2895, 0.8847, 0.8251], ["O", 0.3687, 0.5642, 0.9128], ["O", 0.1799, 0.3855, 0.9603], ["O", 0.176, 0.8784, 0.6652], ["Ti", 0.6262, 0.8109, 0.7856], ["O", 0.9659, 0.6391, 0.7102], ["Si", 0.9239, 0.9586, 0.7421], ["Ti", 0.6688, 0.2872, 0.7063], ["O", 0.6713, 0.811, 0.9657], ["O", 0.7074, 0.9708, 0.9232], ["O", 0.9859, 0.4957, 0.6626], ["O", 0.5141, 0.9916, 0.9634], ["Ti", 0.1055, 0.2086, 0.7011], ["O", 0.8472, 0.4111, 0.8242], ["Si", 0.8423, 0.5325, 0.8031], ["Ti", 0.6153, 0.5733, 0.8257], ["Si", 0.6528, 0.128, 0.7858], ["O", 0.0046, 0.9177, 0.802], ["O", 0.9844, 0.6854, 0.9068], ["Ti", 0.0603, 0.8981, 0.9347], ["O", 0.8532, 0.1534, 0.9671], ["O", 0.5626, 0.5931, 0.8742], ["O", 0.6092, 0.2177, 0.7573], ["Si", 0.8285, 0.6511, 0.924], ["O", 0.1477, 0.0085, 0.9001], ["N", 0.7701, 0.8638, 0.7614], ["N", 0.8678, 0.6721, 0.9603], ["O", 0.5786, 0.1883, 0.8102], ["Si", 0.4401, 0.6385, 0.8805], ["N", 0.2462, 0.7163, 0.8126], ["O", 0.5239, 0.8099, 0.8762], ["N", 0.6685, 0.8625, 0.6665], ["O", 0.4467, 0.9546, 0.8423], ["O", 0.5065, 0.495, 0.6661], ["Si", 0.5672, 0.4433, 0.8848], ["O", 0.6714, 0.4533, 0.7889], ["Si", 0.1252, 0.9892, 0.8629], ["O", 0.8488, 0.6897, 0.6639], ["O", 0.6785, 0.3281, 0.6652], ["Si", 0.2551, 0.5113, 0.7283], ["Si", 0.2707, 0.0228, 0.6871], ["O", 0.5626, 0.3954, 0.8499], ["Si", 0.2508, 0.5358, 0.9394], ["N", 0.5623, 0.9555, 0.7743], ["Si", 0.5411, 0.2805, 0.7852], ["Si", 0.599, 0.0353, 0.9316], ["Si", 0.1994, 0.5736, 0.8372], ["Si", 0.9309, 0.3207, 0.8183], ["O", 0.8763, 0.4092, 0.8883], ["O", 0.1601, 0.5502, 0.7052], ["O", 0.6946, 0.6242, 0.7121], ["Si", 0.881, 0.833, 0.8266], ["O", 0.1597, 0.3162, 0.6659], ["O", 0.1877, 0.1024, 0.7018], ["O", 0.8258, 0.8037, 0.9157], ["O", 0.9821, 0.5869, 0.7792], ["O", 0.9661, 0.0027, 0.6625], ["O", 0.1827, 0.8797, 0.8522], ["Si", 0.8613, 0.7013, 0.7009], ["Si", 0.4815, 0.3349, 0.9481], ["O", 0.4854, 0.4778, 0.9633], ["O", 0.7061, 0.2101, 0.9297], ["Si", 0.5382, 0.9689, 0.8722], ["O", 0.1262, 0.5504, 0.9215], ["N", 0.8235, 0.6531, 0.8243], ["Si", 0.8717, 0.2736, 0.9423], ["O", 0.3454, 0.1879, 0.9623], ["O", 0.6264, 0.3424, 0.9633], ["O", 0.115, 0.6012, 0.8645], ["O", 0.1729, 0.8717, 0.9616], ["O", 0.3724, 0.6819, 0.6625], ["Si", 0.0245, 0.5614, 0.8955], ["O", 0.2792, 0.973, 0.7959], ["Si", 0.8275, 0.0099, 0.6777], ["O", 0.4794, 0.9614, 0.6619], ["O", 0.2464, 0.5983, 0.7582], ["O", 0.1595, 0.3364, 0.7317], ["Si", 0.1395, 0.5922, 0.7853]]}, "definitions": "The barrier for holes is the channel's valence edge less the insulator's, and that for electrons is the insulator's conduction edge less the channel's. By our own rule, the glass's valence edge passes over one filled level for every 20 anions, which in oxides usually puts it 0.2 to 0.7 eV under the highest, and with nitrogen can put it further. Its conduction edge passes over up to as many empty levels that are spread over fewer than ten atoms.", "run_times": ["r²SCAN and HSE06 on the channel's crystal (8 atoms): 8 s on 16 vCPUs (Intel Xeon).", "melt, quench and vibrations of the glass with PET-MAD, 6 runs (116 atoms): 2,561 to 2,648 s each on 4 vCPUs (AMD EPYC).", "r²SCAN relaxation of the glass in the DFT code, 6 runs (116 atoms): 139 to 370 s each on 16 vCPUs (Intel Xeon).", "levels of the glass in the DFT code, once with HSE06 and twice with dielectric-dependent PBE0, 6 runs (116 atoms): 276 to 743 s each on 16 vCPUs (Intel Xeon).", "melt and quench of the insulator on the channel with PET-MAD, 10 runs (281 atoms): 1,237 to 2,406 s each on 16 vCPUs (AMD EPYC).", "r²SCAN relaxation of the stack in the DFT code, 10 runs (377 atoms): 210 to 534 s each on 16 vCPUs (Intel Xeon)."]}